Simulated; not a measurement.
{"formula": "C13H17NO3", "space_group": "Cc", "property": "orbital make-up of the electronic states", "method": {"name": "r²SCAN+rVV10, with Löwdin's projections of the states", "program": "our DFT code", "known_error": "In our tests on 61 crystals, our DFT code and VASP agreed within 0.05 eV on a centre and 1 point on a share nine times in ten, but another choice of orbitals often changes a share by 10 to 60% of itself, and typically moves a centre by 0.1 eV, or by 0.3 for an early metal's d and 0.7 for a metal's p."}, "notes": ["Our DFT code projects the states on free atoms' orbitals, made orthogonal by Löwdin's method, and our own script averages over energy, so counts and shares are approximate.", "A shell's centre is the mean energy of the middle 80% of its filled states, over all its element's atoms, and its marks are the means around their 10% and 90% points. Its count includes its share of the bonds, so a formally empty shell has one too.", "What a shell has below the lowest energy that is counted, as in the 2s bands of N, O and F, is left out, so its count can be short.", "Energies are from the valence-band top, and states are counted down to −12 eV. A shell may have gaps between its marks, so its centre is a mean and needn't be a level. Weight in a distant band can pull a mark far out, and the centre too.", "The shares of the highest filled and the lowest empty state are means over any states that are degenerate with them. Those within 0.3 eV can differ, since a flatter band nearby can outweigh that state.", "The rest of the states lies in shells that aren't named, such as most elements' outer s, or in no orbital, as between the atoms.", "The remaining notes are on the crystal's structure and ground state.", "In a crystal of molecules, the gap in r²SCAN+rVV10 was typically 35 to 45% narrower than by G₀W₀ in our tests."], "caution": "The crystal's structure or ground state is in some doubt; see the notes after the results.", "values": {"filled_shells": {"C 2p": {"electrons_per_atom": 2.8, "centre_eV": -4.56, "lower_mark_eV": -8.6, "upper_mark_eV": -1.0}, "H 1s": {"electrons_per_atom": 0.7, "centre_eV": -5.17, "lower_mark_eV": -9.5, "upper_mark_eV": -2.7}, "O 2p": {"electrons_per_atom": 4.7, "centre_eV": -3.32, "lower_mark_eV": -7.3, "upper_mark_eV": -0.4}, "N 2p": {"electrons_per_atom": 3.8, "centre_eV": -5.16, "lower_mark_eV": -9.8, "upper_mark_eV": -0.6}}, "shares_within_0.3_eV_of_the_valence_band_top_percent": {"O 2p": 46, "C 2p": 35, "N 2p": 13, "H 1s": 3, "the rest": 2}, "shares_within_0.3_eV_of_the_conduction_band_bottom_percent": {"C 2p": 58, "O 2p": 26, "H 1s": 10, "N 2p": 1, "the rest": 6}, "shares_of_the_highest_filled_state_percent": {"O 2p": 49, "C 2p": 30, "N 2p": 16, "H 1s": 3, "the rest": 2}, "shares_of_the_lowest_empty_state_percent": {"C 2p": 56, "O 2p": 25, "H 1s": 12, "N 2p": 1, "the rest": 7}}, "structure": {"cell": {"a": 14.759, "b": 9.381, "c": 9.51, "beta": 115.12}, "sites": [["C", "4a", 0, 0.0196, 0], ["C", "4a", 0.0191, 0.1677, 0.9604], ["C", "4a", 0.0972, 0.2745, 0.5415], ["C", "4a", 0.1651, 0.2457, 0.4631], ["C", "4a", 0.1868, 0.3533, 0.3806], ["C", "4a", 0.2035, 0.1094, 0.4652], ["C", "4a", 0.2439, 0.3244, 0.2994], ["C", "4a", 0.2594, 0.0802, 0.3823], ["C", "4a", 0.2795, 0.1872, 0.2986], ["C", "4a", 0.3168, 0.3134, 0.9494], ["C", "4a", 0.4172, 0.2412, 0.0138], ["C", "4a", 0.4448, 0.1795, 0.784], ["C", "4a", 0.4862, 0.2684, 0.933], ["H", "4a", 0.0178, 0.1752, 0.8453], ["H", "4a", 0.0546, 0.4324, 0.6247], ["H", "4a", 0.0919, 0.202, 0.0484], ["H", "4a", 0.1196, 0.2064, 0.645], ["H", "4a", 0.1579, 0.4596, 0.3799], ["H", "4a", 0.1902, 0.0257, 0.533], ["H", "4a", 0.2586, 0.4092, 0.2344], ["H", "4a", 0.263, 0.2477, 0.9708], ["H", "4a", 0.2882, -0.0262, 0.3842], ["H", "4a", 0.2889, 0.3387, 0.8262], ["H", "4a", 0.3248, 0.4143, 1.011], ["H", "4a", 0.324, 0.164, 0.2352], ["H", "4a", 0.3675, 0.2081, 0.7096], ["H", "4a", 0.4488, 0.0661, 0.8111], ["H", "4a", 0.4895, 0.199, 0.7192], ["H", "4a", 0.4632, 0.2604, 0.4673], ["H", "4a", 0.4904, 0.4428, 0.7925], ["O", "4a", 0.104, 0.4202, 0.583], ["O", "4a", 0.4399, 0.1546, 0.1192], ["O", "4a", 0.5005, 0.4895, 0.1274], ["N", "4a", 0.4832, 0.418, 0.8922]], "relaxed_in": "r²SCAN+rVV10", "starting_structure": "a measured one from the Crystallography Open Database"}, "ground_state": {"method": "r²SCAN+rVV10", "program": "our DFT code", "energy_above_hull_meV_per_atom": 148, "magnetic_order": "none"}, "notes_on_the_results": {"notes": ["The remaining notes are on the crystal's structure and ground state.", "The crystal's relaxation moved far from the starting structure.", "Its volume ends 10% smaller than in the measured structure from which it began. The calculation leaves out thermal and zero-point expansion."]}, "run_times": {"this_property": ["Our DFT code, r²SCAN+rVV10 single point with density of states (68 atoms, 48 k-points, 448-point k-mesh for the density of states): 2.0 min on 16 vCPUs (AMD EPYC)."]}}